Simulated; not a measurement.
{"formula": "SiC", "space_group": "P6_3mc", "property": "point defect", "of": {"defect": "P on C's site"}, "method": {"name": "r²SCAN supercell at one k-point, searched from several starting structures in PBEsol, corrected for its size, and set against HSE06's band edges, with the energies of the states that are stable or nearly so from a larger supercell of 156 atoms", "program": "VASP 6.6.1, with our DFT code for the band edges and the permittivity, and pydefect 0.10.1 for the correction", "known_error": "Twenty donors' levels were 0.15 eV from measured ones on average, but the seven deeper than 0.1 eV were 0.4 off and the worst 1.4; formation energies were 0.5 eV off for Schottky and Frenkel pairs, nearly all in halides, and a like calculation of neutral oxygen vacancies was 0.8 eV off; those tests had no larger supercell."}, "notes": ["Charges from +1 to −1 were calculated, in a supercell of 64 atoms whose images lie 9.6 Å apart. There, at one mean-value k-point, away from Γ, VASP relaxed nine defect structures with PBEsol, and then, with r²SCAN, the best at each charge that the defect held. A relaxation stops, often at its first step in the second functional, once it is predicted to gain under 4 meV more in the first or 8 meV in the second, and that gain is counted. One that runs out of steps may have up to 50 meV left. The size correction (after Kumagai and Oba) uses a static permittivity of 9.6 to 10.7 by axis.", "A DX centre isn't ruled out, since the search has missed that deep state of charge −1 in other such donors. Only the nearest neighbours are listed, so longer bonds may be left out. HSE06 often makes so wide a gap too narrow, by a few tenths of an eV or, in the widest, by over 2 eV, so levels may lie further from one edge or both than is given, and one just inside the true gap may be missed. The edges' error also passes into the formation energies of charged states, and of those with a shallow or localised carrier.", "The remaining notes are on the crystal's structure and ground state.", "The gap in r²SCAN is typically 20 to 30% too narrow, by our tests."], "caution": "Some of these results are doubtful; see the notes after them.", "values": {"host_band_gap_eV": 3.16, "stable_charges": [1, 0], "further_charges_may_be_stable": true, "transition_levels": [{"charges": "+1/0", "above_valence_band_eV": 3.12, "below_conduction_band_eV": 0.05, "kind": "shallow donor"}], "formation_energy_with_fermi_level_at_valence_band_top_eV": {"+1": 0.08, "0": 3.2}, "formation_energy_with_fermi_level_in_mid_gap_eV": 1.67, "growth_for_these_energies": {"favours_the_defect": "most", "chemical_potentials_from_elements_at_0_K_eV": {"P": -0.11, "C": -0.34}, "in_equilibrium_with": ["solid SiP from the Materials Project"]}}, "measured": ["Measured on SiC (6H, P63mc): defect level below the conduction band 110 meV (for P, donor, cubic site).", "Measured on SiC (6H, P63mc): defect level below the conduction band 80 meV, or 0.08 eV (for P, donor, hexagonal site).", "Measured on SiC (4H, P63mc): defect level below the conduction band 93 meV, or 0.093 eV (for P, donor).", "Measured on SiC (4H, P63mc): defect level below the conduction band 60 meV (for P, donor, hexagonal site).", "Measured on SiC (6H, P63mc): defect level below the conduction band 0.135 eV (for P, donor, deeper of two levels).", "Measured on SiC (4H, P63mc): defect level below the conduction band 120 meV (for P, donor, cubic site)."], "structure": {"cell": {"a": 3.075, "c": 5.048}, "sites": [["Si", "2b", "1/3", "2/3", 0], ["C", "2b", "1/3", "2/3", 0.3758]], "relaxed_in": "r²SCAN", "starting_structure": "a measured one from the Crystallography Open Database"}, "ground_state": {"method": "r²SCAN", "program": "our DFT code", "energy_above_hull_meV_per_atom": 0, "magnetic_order": "none"}, "notes_on_the_results": {"notes": ["Aligned by the mean electrostatic potential, HSE06's valence-band top lies 0.48 eV below r²SCAN's, and its conduction-band bottom 0.02 eV above r²SCAN's, whose gap is 2.66 eV with the supercell's settings. Unless it is said below, a deep level stays put while those edges move, so its depth changes by that edge's shift.", "With r²SCAN, VASP also relaxed the states that are stable or nearly so in a larger supercell, of 156 atoms whose images lie 12.2 Å apart, and corrected them likewise. That changed their energies by −0.07 eV at +1 and −0.06 eV at 0. The results include those changes, while the structures and any other state's energy are the first cell's. Counting from the valence-band top, the first cell alone gave (+1/0) shallow, about 0.048 eV from the conduction-band bottom by a hydrogen-like model.", "The level (+1/0) is shallow: no deeper state of its electron was found by a search that began in PBEsol, and a hydrogen-like model with a calculated band mass of 0.35 free-electron masses binds it by roughly 0.048 eV.", "At a charge of +1, it has 4 Si at 2.15 Å, where C had 4 Si at 1.89 Å.", "With the Fermi level at the valence-band top, the formation energy is 7.10 eV at a charge of −1. By these runs that charge is never stable, and in a larger cell the defect may not keep it.", "Another form of this crystal is 4 meV per atom lower, so this one may be unstable to a distortion that this supercell can't hold.", "The remaining notes are on the crystal's structure and ground state.", "Another structure of this formula is level with the crystal within the error of its estimate. The estimate rests on a stored DFT result in VASP's r²SCAN, shifted by a fit to the scale of our DFT code's r²SCAN. Only the shift depends on a structure that a learned potential relaxed."]}, "run_times": {"this_property": ["Our DFT code, r²SCAN single point (4 atoms, 320 k-points): 3 s on 4 vCPUs (AMD EPYC).", "Our DFT code, HSE06 single point with band energies (4 atoms, 320 k-points, bands at 1 k-point): 7 s on 16 vCPUs (AMD EPYC).", "Our DFT code, r²SCAN single point with band energies (4 atoms, 600 k-points, bands at 4 k-points): 3 s on 4 vCPUs (AMD EPYC).", "Our DFT code, r²SCAN DFPT Γ-point phonons, permittivity and Born charges with their ground state (4 atoms, 320 k-points, 320-point k-mesh for the density and further k-points of its own for the field's response): 12 s on 4 vCPUs (AMD EPYC).", "pydefect, finite-size charge corrections, 9 runs: 2 to 3 s each on 4 vCPUs (AMD EPYC), summing to 20 s.", "Its runs, timed or not, include those on the perfect crystal, and any on an element, but not those behind its hull of competing phases."]}}